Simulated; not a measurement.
{"formula": "Ca2YHfAs4", "space_group": "P2/m", "property": "electric field gradients and quadrupole couplings", "method": {"name": "r²SCAN", "program": "dft", "known_error": "In our tests on 74 crystals, 83 quadrupole couplings of various elements lay typically 10% from the measured ones, and within 25% four times in five, though small ones can be far off."}, "notes": ["The gradients are for atoms at rest. Vzz is the tensor's principal value of largest size. A coupling is the size of eQVzz/h, for the isotope's tabulated quadrupole moment Q (Stone, IAEA, INDC(NDS)-0833, 2021). A site's number counts its element's sites in the structure's order.", "Spin–orbit coupling is left out, which can move the gradients at and beside Hf. In our tests it moved some heavy elements' by next to nothing, and Bi's in Bi₂Se₃ by over half."], "caution": "Some of these results are doubtful; see the notes after them.", "values": {"sites": {"Ca1": {"Vzz_1e21_V_per_m2": -0.23, "asymmetry": 0.24, "isotope": "43Ca", "quadrupole_coupling_size_MHz": 0.23, "highest_NQR_line_MHz": 0.049}, "Ca2": {"Vzz_1e21_V_per_m2": -0.24, "asymmetry": 0.53, "isotope": "43Ca", "quadrupole_coupling_size_MHz": 0.237, "highest_NQR_line_MHz": 0.049}, "Y": {"Vzz_1e21_V_per_m2": 0.76, "asymmetry": 0.82}, "Hf": {"Vzz_1e21_V_per_m2": -4.05, "asymmetry": 0.42, "isotope": "177Hf", "quadrupole_coupling_size_MHz": 330, "highest_NQR_line_MHz": 69.5}, "As1": {"Vzz_1e21_V_per_m2": 2.2, "asymmetry": 0.64, "Vzz_axis": "along its bonds to Ca and Hf", "isotope": "75As", "quadrupole_coupling_size_MHz": 16.5, "highest_NQR_line_MHz": 8.82}, "As2": {"Vzz_1e21_V_per_m2": -2.75, "asymmetry": 0.56, "Vzz_axis": "towards a neighbouring Ca", "isotope": "75As", "quadrupole_coupling_size_MHz": 20.7, "highest_NQR_line_MHz": 10.9}}}, "structure": {"cell": {"a": 7.027, "b": 4.031, "c": 7.214, "beta": 108.65}, "sites": [["Ca", "1a", 0, 0, 0], ["Ca", "1e", 0.5, 0.5, 0], ["Y", "1f", 0, 0.5, 0.5], ["Hf", "1g", 0.5, 0, 0.5], ["As", "2m", 0.2577, 0, 0.7321], ["As", "2n", 0.2703, 0.5, 0.2743]], "relaxed_in": "r²SCAN", "starting_structure": "a calculated one from the Alexandria database"}, "ground_state": {"method": "r²SCAN", "program": "dft", "energy_above_hull_meV_per_atom": 58, "magnetic_order": "none"}, "notes_on_the_results": {"notes": ["By Löwdin's projections, As1's p orbital along the axis of Vzz holds 1.34 electrons, and the two across it 1.35 each on average; As2's p orbital along the axis of Vzz holds 1.36 electrons, and the two across it 1.34 each on average. These counts move charge from anions to cations, so they compare only between sites with like neighbours, and to about 0.03 electron. In our tests an imbalance of under 0.2 electron followed the gradient poorly.", "At Ca1, Ca2, Y and Hf, a coarser mesh of k-points may change the gradient by up to a quarter, or by 0.04 × 10²¹ V/m² where it is small.", "Where the asymmetry is near 1, Vzz's sign and axis say little."]}, "run_times": {"this_property": ["r²SCAN single point with electric field gradients, 2 runs (8 atoms): 17 s (960 k-points) and 41 s (1,920 k-points) on 16 vCPUs (AMD EPYC).", "r²SCAN single point (8 atoms, 420 k-points): 15 s on 16 vCPUs (AMD EPYC).", "Together these used 19 vCPU-minutes."]}}